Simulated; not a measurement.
{"formula": "Y2Ru3Ir", "space_group": "R-3m", "property": "magnetic ground state among collinear orders", "method": {"name": "r²SCAN", "program": "dft", "known_error": "On metals with no moment on V to Ni or in an f shell in our tests, it told rightly whether a magnet has a net moment or is an antiferromagnet in 4 of 7, gave moments to 7 of 18 that have no magnetic order, and made weak magnets' moments several times too large. Its competing phases and elements may have used any of our builds. Put on one zero, their energies agreed within 0.13 meV per atom in nine of ten, but about one magnetic run in fifty ended in another state."}, "notes": ["The moments are spins alone, and a site's is that within a sphere whose radius is about 0.4 of its atom's shortest bond.", "The values with spin–orbit coupling rest on a further run, with no atom moved and the spins started along c. All the others leave it out."], "caution": "Some of these results are doubtful; see the notes after them.", "structure": {"cell": {"a": 5.242, "c": 13.384}, "sites": [["Y", "6c", 0, 0, 0.3768], ["Ru", "9d", 0.5, 0, 0.5], ["Ir", "3a", 0, 0, 0]], "relaxed_in": "r²SCAN", "starting_structure": "a calculated one from the Alexandria database"}, "values": {"magnetic_order": "antiferromagnetic", "kind_of_order_is_decided_in_this_method": false, "net_moment_μB_per_formula_unit": 0.0, "site_moments_μB": {"Ru": [0.27, -0.27]}, "with_spin_orbit": {"sizes_of_spin_moments_μB": {"Ru": 0.31}}, "without_it_on_the_same_k_points": {"sizes_of_spin_moments_μB": {"Ru": 0.28}}}, "ground_state": {"method": "r²SCAN", "program": "dft", "energy_above_hull_meV_per_atom": 22}, "notes_on_the_results": {"notes": ["The crystal lies 22 meV per atom above another structure of this formula, one built by analogy with a form of Y₂IrAl₃, in space group P6_3/mmc.", "The magnetic order is undecided, since the lowest states are too close to rank with confidence. The values are for one of them. Spins are parallel out to 4.54 Å, and opposed in all of the Ru–Ru pairs at 4.71 Å and in none at 5.24 Å. The spins form alternating (001) layers, 4.5 Å apart. Only some starts reach its moments, and DFT often gives such a metal moments that the real one lacks, so this one's may not be real.", "This is the lowest state found from eight collinear starts. With the two compared states relaxed and with the full k-points, this state lies 0.8 meV per Ru below the state without moments."]}}